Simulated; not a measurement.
{"formula": "Rb3NaV2Cl9", "space_group": "C2/m", "property": "refractive index and optical absorption", "method": {"name": "r²SCAN+U+rVV10 by independent particles, moved to HSE06's gap, without excitons, local fields, phonons or spin–orbit coupling", "program": "dft", "known_error": "We have no test on magnets, and in our tests on 54 other crystals with direct gaps over 1.2 eV, it missed the refractive index measured below the gap by 3% on average."}, "notes": ["HSE06 can hold up moments and open a false gap in a compound that is really a metal, as many with one d electron or a mixed valence are.", "The onsets share the error of HSE06's gap. In our tests on 44 magnetic insulators of 3d metals, HSE06 missed the measured gap, mostly an edge of absorption, by 0.7 eV on average, and was usually too wide.", "The remaining notes are on the crystal's structure and ground state.", "In our tests on five chlorides and bromides, the gap in r²SCAN with a U was up to 1.5 eV too narrow.", "r²SCAN+U+rVV10 can choose the wrong magnetic order, or give one to a crystal that really has none.", "With a U, an order of the d orbitals can distort a crystal far more than it really does."], "caution": "Some of these results are doubtful; see the notes after them.", "structure": {"cell": {"a": 12.195, "b": 7.109, "c": 8.734, "beta": 90.5}, "sites": [["Rb", "2a", 0, 0, 0], ["Rb", "4i", 0.3324, 0, 0.3432], ["Na", "2c", 0, 0, 0.5], ["V", "4i", 0.3351, 0, 0.8368], ["Cl", "2b", 0, 0.5, 0], ["Cl", "4e", 0.25, 0.25, 0], ["Cl", "4i", 0.1742, 0, 0.683], ["Cl", "8j", 0.0862, 0.2602, 0.3186]], "relaxed_in": "r²SCAN+U+rVV10 (U = 1 eV on V)", "starting_structure": "a calculated one from the Alexandria database"}, "values": {"refractive_index_at_long_wavelengths": 2.47, "electronic_permittivity": 6.92, "refractive_index_at_589_nm": 1.75, "refractive_index_at_589_nm_by_polarisation": {"at 41° from a": 1.57, "at 41° from c": 1.83, "along b": 1.84}, "birefringence_at_long_wavelengths": 1.95, "birefringence_at_589_nm": 0.263, "abbe_number": null, "onset_of_direct_absorption_at_1_per_μm_eV": 0.54, "onset_above_band_gap_eV": 0.0, "onset_of_direct_absorption_at_10_per_μm_eV": 0.58, "direct_absorption_at_589_nm_per_μm": 0, "efficiency_of_an_ideal_solar_cell_0.5_μm_thick_by_direct_absorption_percent": 5.2}, "ground_state": {"method": "r²SCAN+U+rVV10", "program": "dft", "energy_above_hull_meV_per_atom": 27, "magnetic_order": "antiferromagnetic"}, "notes_on_the_results": {"notes": ["Those differ slightly, which adds to the error of any difference between the runs, and can by itself fail a check.", "Every transition is moved up by 0.38 eV, which makes the least direct gap 0.54 eV, as in HSE06. That is also its band gap. The spectrum's run in the DFT code moved the transitions up by 0.19 eV, and our own script moved them from there to HSE06's direct gap, keeping their dipoles and finding the change in ε₁ by the Kramers–Kronig relation.", "The transition across r²SCAN+U+rVV10's least direct gap is weak: its Kane energy 2|p|²/m is 0.07 eV, as a mean over polarisations. No transition at that point up to 3.0 eV higher has a mean Kane energy of 1 eV. But absorption is strong just above that gap, so the transition across the least direct gap doesn't describe the edge.", "Some polarisation reaches 1 per μm at 0.54 eV, but from 1.43 to 2.36 eV none does, and only at 2.58 eV do they all. The first polarisation lies at 43° from a and the last at 21° from c, 69° apart. In between, the strongest absorption falls back to 0.00 per μm, at 0.84 eV.", "Up to 8 eV, the mean ε₂, smoothed by 0.1 eV, has peaks of 13 at 0.6 eV, 0.54 at 2.7 eV and 2.5 at 6.5 eV.", "The mean index rises by 0.1864 from 656 to 486 nm, for an Abbe number of 4.0, which doesn't count, since the crystal absorbs at or near those wavelengths.", "The mean indices, the absorption, its onsets and the efficiency are from n and k averaged over the three principal polarisations, whose permittivities are the eigenvalues of the complex tensor. The electronic permittivity is the mean of those eigenvalues in the static limit, and so needn't be the mean index squared.", "Sunlight (AM1.5G) offers 65.4 mA/cm² above the band gap of 0.54 eV, of which a film 500 nm thick on a mirror, with no reflection at its front, absorbs 22.7. With only the radiative loss of a perfect absorber with that gap, a film's efficiency would be 5.2%. That is as uncertain as the absorption near the edge.", "At photon energies where a polarisation has a negative ε₁ and an ε₂ under 0.05, it reflects light and hardly absorbs it, so its k counts as zero in the absorption, the onsets and the efficiency. That holds for a uniform film, and for these smeared lines, which have no far tails. Lines with tails could absorb much of that light, and so could a film of very fine grains, unless all three ε₁ are negative. Counting that k would raise the efficiency from 5.2 to 8.9%. Part of the solar current comes from photon energies at which a polarisation has a negative ε₁, and a flat face would reflect over 90% of its light. Leaving those k out would lower the efficiency from 5.2 to 3.9%.", "The shift exceeds the gap that it corrects, so the strength of the absorption near the edge is uncertain. Where that absorption is strong, the index is uncertain too, even at long wavelengths. In a magnet one shift for all transitions is crude, and those within an ion's own shell, which colour many such crystals, are missing.", "The HSE06 gap to which the spectrum is moved is itself unsure. Another state of the electrons lies only 0.6 meV per atom above the one that is taken, and has a gap of about 0.4 eV, so the shift hangs on a very small difference in energy.", "The remaining notes are on the crystal's structure and ground state.", "The crystal's relaxation began in space group P-3m1 with 15 atoms in the primitive cell, and didn't keep that symmetry."]}, "run_times": {"this_property": ["HSE06 single point with band energies, 2 runs (30 atoms, 12 k-points, bands at 6 k-points, spin-polarised): 1.8 to 2.7 min each on 32 vCPUs (Intel Xeon).", "PBEsol+U single point, 2 runs (30 atoms, 4 k-points, spin-polarised): 27 to 29 s each on 4 vCPUs (Intel Xeon).", "PBEsol+U search for the lowest filling of the orbitals (30 atoms, 4 k-points, spin-polarised, light settings): 11 min on 4 vCPUs (Intel Xeon).", "HSE06 single point with band energies (30 atoms, 12 k-points, bands at 5 k-points, spin-polarised): 26 min on 32 vCPUs (Intel Xeon).", "r²SCAN+U+rVV10 single point with independent-particle optics (30 atoms, 144 k-points, 282 bands, k·p interpolation between the k-points, spin-polarised): 8.5 min on 16 vCPUs (Intel Xeon).", "r²SCAN+U+rVV10 single point with independent-particle optics (30 atoms, 144 k-points, 1 k-point for the optics, 58 empty bands, spin-polarised): 2.8 min on 16 vCPUs (Intel Xeon).", "Together these used 20 vCPU-hours.", "Of these, the runs added for a hybrid functional (methods run: HSE06, PBEsol+U) used 17 vCPU-hours.", "Of these, the runs added for an absorption spectrum (methods run: r²SCAN+U+rVV10) used 3.0 vCPU-hours.", "A calculation may also rest on runs that weren't added for it."]}}